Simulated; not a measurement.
{"formula": "InAs3O9", "space_group": "Cc", "property": "Seebeck coefficient against doping and temperature", "of": {"carriers": "electrons"}, "method": {"name": "Boltzmann equation at a constant relaxation time, on HSE06's bands with spin–orbit coupling, as our own script fitted them to its levels and r²SCAN's", "program": "The DFT code and BoltzTraP2 26.3.1", "known_error": "In our only tests with gaps over 1 eV in r²SCAN, on three oxides and TiCoSb, whose gaps reach 2.2 eV, it fell short of all 14 measured coefficients, typically by a third."}, "notes": ["BoltzTraP2 interpolated the bands from 129 k-points that symmetry leaves distinct, and misses further points near the edges by about 1 meV.", "Each mass is that of one parabolic band with as many electrons and the same conductivity or Seebeck coefficient.", "The values without an axis are for grains of all orientations side by side. In so low a symmetry the axes are the conductivity's principal ones, which are found anew at each doping and temperature.", "While one sign of carrier conducts, the coefficient depends on how the relaxation time changes with energy, and not on its length. The second set of values has scattering in proportion to the density of states, which in doped crystals missed measurements by more, nearly always falling short, and sometimes had the wrong sign.", "The highest power factor is sought among the dopings of 10¹⁷ to 10²¹ per cm³ that give the coefficient the carriers' own sign, and leave the Fermi level within 0.5 eV of the gap.", "Doping only moves the Fermi level in the static crystal's bands, which is crude at 10²¹ per cm³. Phonon drag and polarons are left out, and whether the crystal can be so doped or so heated isn't calculated.", "The remaining notes are on the crystal's structure and ground state.", "The gap in r²SCAN is typically 20 to 30% too narrow, by our tests."], "caution": "Some of these results are doubtful; see the notes after them.", "values": {"net_doping_per_cm3": [1e+18, 1e+19, 1e+20, 1e+21], "seebeck_coefficient_microvolt_per_K": {"300 K": [-395, -205, -65, null], "600 K": [-485, -290, -118, null], "900 K": [-539, -342, -160, null]}, "seebeck_coefficient_with_scattering_by_density_of_states_microvolt_per_K": {"300 K": [-346, -162, -41, null], "600 K": [-436, -243, -81, null], "900 K": [-488, -292, -116, null]}, "seebeck_coefficient_by_axis_microvolt_per_K": {"best conducting": {"300 K": [-395, -205, -65, null], "600 K": [-485, -290, -118, null], "900 K": [-539, -342, -160, null]}, "second": {"300 K": [-395, -205, -64, null], "600 K": [-485, -290, -118, null], "900 K": [-539, -343, -161, null]}, "third": {"300 K": [-395, -205, -65, null], "600 K": [-485, -290, -118, null], "900 K": [-539, -342, -159, null]}}, "conductivity_over_relaxation_time_1e18_per_ohm_m_s": {"300 K": [0.06, 0.59, 5.6, null], "600 K": [0.058, 0.57, 5.5, null], "900 K": [0.056, 0.56, 5.4, null]}, "conductivity_over_relaxation_time_by_axis_1e18_per_ohm_m_s": {"best conducting": {"300 K": [0.062, 0.62, 5.9, null], "600 K": [0.06, 0.6, 5.8, null], "900 K": [0.058, 0.58, 5.6, null]}, "second": {"300 K": [0.06, 0.6, 5.7, null], "600 K": [0.058, 0.58, 5.6, null], "900 K": [0.057, 0.56, 5.5, null]}, "third": {"300 K": [0.056, 0.56, 5.4, null], "600 K": [0.055, 0.54, 5.2, null], "900 K": [0.053, 0.53, 5.1, null]}}, "fermi_level_above_the_conduction_band_bottom_eV": {"300 K": [-0.05, 0.02, 0.16, null], "600 K": [-0.16, -0.04, 0.15, null], "900 K": [-0.29, -0.11, 0.12, null]}, "conductivity_mass_in_electron_masses": {"300 K": [0.47, 0.48, 0.5, null], "600 K": [0.49, 0.49, 0.51, null], "900 K": [0.5, 0.51, 0.52, null]}, "seebeck_mass_in_electron_masses": {"300 K": [0.46, 0.47, 0.47, null], "600 K": [0.47, 0.47, 0.48, null], "900 K": [0.47, 0.48, 0.48, null]}, "highest_power_factor_over_relaxation_time_1e10_W_per_m_K2_s": {"300 K": 2.8, "600 K": 7.8, "900 K": 14}, "doping_at_that_power_factor_per_cm3": {"300 K": 3e+19, "600 K": 8e+19, "900 K": 1e+20}, "seebeck_coefficient_at_that_power_factor_microvolt_per_K": {"300 K": -128, "600 K": -135, "900 K": -134}, "gap_of_these_bands_eV": 4.54}, "structure": {"cell": {"a": 14.085, "b": 6.863, "c": 10.037, "beta": 128.02}, "sites": [["In", "4a", 0, 0.2338, 0], ["As", "4a", 0.1374, 0.4209, 0.8239], ["As", "4a", 0.2591, 0.0596, 0.7786], ["As", "4a", 0.3616, 0.393, 0.6772], ["O", "4a", 0.0302, 0.3335, 0.8267], ["O", "4a", 0.0985, 0.4853, 0.1458], ["O", "4a", 0.1301, -0.0002, 0.0969], ["O", "4a", 0.2202, 0.4024, 0.4793], ["O", "4a", 0.2457, 0.2408, 0.8896], ["O", "4a", 0.3417, 0.1062, 0.423], ["O", "4a", 0.3522, 0.161, 0.7378], ["O", "4a", 0.3628, 0.4449, 0.2987], ["O", "4a", 0.4773, 0.3903, 0.6751]], "relaxed_in": "r²SCAN", "starting_structure": "a calculated one from the Alexandria database"}, "ground_state": {"method": "r²SCAN", "program": "dft", "energy_above_hull_meV_per_atom": 22, "magnetic_order": "none"}, "notes_on_the_results": {"notes": ["The bands are r²SCAN's, corrected by a fit to HSE06's own levels at 37 k-points. Near the edges the fit misses a point that is left out of it by about 2 meV, on average.", "The bands have a gap of 4.54 eV, against a gap of 3.35 eV in r²SCAN with spin–orbit coupling.", "Within 0.3 eV of their bottom, the conduction bands have minima at Γ (one valley).", "A null Seebeck coefficient at one doping is where the Fermi level would lie over 0.5 eV beyond the gap, which wasn't calculated."]}, "run_times": {"this_property": ["r²SCAN+SOC single point with band energies, 5 runs (26 atoms, 30 k-points): from 47 s (bands at 7 k-points) to 1.9 min (bands at 38 k-points) on 16 vCPUs (Intel Xeon), summing to 6.8 min.", "Gaussian-process model of a hybrid's correction to the bands, 3 runs: 2 to 3 s each on 4 vCPUs (Intel Xeon), summing to 8 s.", "HSE06+SOC single point with band energies, 5 runs (26 atoms, 16 k-points, bands at 6 k-points, light settings): 3.9 to 5.0 min each on 32 vCPUs (Intel Xeon), summing to 23 min.", "BoltzTraP2, band interpolation and Boltzmann transport (26 atoms, 40 bands, 129 irreducible k-points): 20 s on 4 vCPUs (Intel Xeon).", "BoltzTraP2, band interpolation and search for valleys (26 atoms, 40 bands, 129 irreducible k-points): 5 s on 4 vCPUs (Intel Xeon).", "Together these used 14 vCPU-hours."]}}